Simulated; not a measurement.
{"formula": "CaCuGe2O6", "space_group": "C2/c", "property": "Bader charges", "method": {"name": "r²SCAN, with Bader's analysis of the density", "program": "our DFT code", "known_error": "In our tests on over 100 crystals, our DFT code's and VASP's mean charges of an element differed by 0.01 e in the median, and by about 0.3 e at most, in perchlorates, where our DFT code's match a calculation with all the electrons."}, "notes": ["Sites are numbered by element in the order of the structure's list, and are given only where an element's atoms differ by 0.05 e or more.", "A Bader charge is not an oxidation state: in a salt it's usually smaller, and in an alloy it also counts how the atoms share the space.", "Our own script averages the atoms' charges, and gives any maximum of the density on a bond between two like atoms of a non-metal or metalloid to those atoms.", "The remaining notes are on the crystal's structure and ground state.", "A real form can lie above another if it is made at high pressure or temperature. DFT can also misrank two forms, as r²SCAN puts rutile above anatase, and hcp Co above bcc.", "r²SCAN can choose the wrong magnetic order, or give one to a crystal that really has none."], "caution": "The crystal's structure or ground state is in some doubt; see the notes after the results.", "values": {"mean_charges_e": {"Ca": 1.64, "Cu": 1.29, "Ge": 2.44, "O": -1.3}, "charges_of_unlike_sites_e": {"O1": -1.26, "O2": -1.31, "O3": -1.34}, "mean_basin_volumes_Å3": {"Ca": 11.9, "Cu": 9.0, "Ge": 7.8, "O": 13.8}}, "structure": {"cell": {"a": 10.281, "b": 9.068, "c": 5.373, "beta": 107.49}, "sites": [["Ca", "4e", 0, 0.197, 0.25], ["Cu", "4e", 0, 0.5955, 0.25], ["Ge", "8f", 0.2181, 0.0988, 0.7879], ["O", "8f", 0.105, 0.4055, 0.1171], ["O", "8f", 0.1422, 0.2623, 0.6626], ["O", "8f", 0.1428, 0.028, 0.0226]], "relaxed_in": "r²SCAN", "starting_structure": "a measured one from the Crystallography Open Database"}, "ground_state": {"method": "r²SCAN", "program": "our DFT code", "energy_above_hull_meV_per_atom": 49, "magnetic_order": "antiferromagnetic"}, "notes_on_the_results": {"notes": ["The remaining notes are on the crystal's structure and ground state.", "Another structure of this formula, a measured one (COD 2100248) in space group P2_1/c, lies 12 meV per atom below the crystal.", "Without a U, the gap in r²SCAN of a compound with moments on an open d shell can be several times too narrow."]}, "run_times": {"this_property": ["Our DFT code, r²SCAN single point with Bader charges (20 atoms, 168 k-points, spin-polarised): 55 s on 16 vCPUs (AMD EPYC)."]}}